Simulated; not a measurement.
{"formula": "MgHF", "space_group": "Pmn2_1", "property": "spin–orbit splittings at the band edges", "method": {"name": "r²SCAN with spin–orbit coupling", "program": "dft", "known_error": "In our tests on 11 semiconductors with no atom heavier than tellurium, r²SCAN's split-off energies were typically 5% under the measured ones (in Carrier and Wei, arXiv:cond-mat/0403409), while its gaps are usually too narrow, and its spin splittings have had only one test against measurement (Sakano et al., arXiv:1205.3005)."}, "notes": ["The bands, and so the gap, were made self-consistent with spin–orbit coupling, with no atom moved.", "Coordinates of k are in the reciprocal axes of the conventional cell.", "The remaining notes are on the crystal's structure and ground state.", "The gap in r²SCAN is typically 20 to 30% too narrow, by our tests."], "values": {"r²SCAN_gap_without_the_coupling_eV": 5.44, "r²SCAN_gap_with_the_coupling_eV": 5.44, "valence_top_at": "near k = (0.28, 0, 0)", "conduction_bottom_at": "near k = (0, 0.5, 0.05)", "valence_spin_splitting_meV": 0, "conduction_spin_splitting_meV": 0}, "structure": {"cell": {"a": 3.024, "b": 4.581, "c": 4.563}, "sites": [["Mg", "2a", 0, 0.2424, 0], ["H", "2a", 0, 0.9484, 0.3067], ["F", "2a", 0, 0.5533, 0.6973]], "relaxed_in": "r²SCAN", "starting_structure": "a calculated one from the Alexandria database"}, "ground_state": {"method": "r²SCAN", "program": "dft", "energy_above_hull_meV_per_atom": 20, "magnetic_order": "none"}, "notes_on_the_results": {"notes": ["Without the coupling, neither edge is a threefold level that lies clear of the other bands, so no split-off energy is given.", "Spins at the valence edge: the band's two branches lie within 1 meV of each other. The edge is a valley away from the k-points at which time reversal makes them meet, so it has no linear coefficient.", "Spins at the conduction edge: the band's two branches lie within 1 meV of each other. The edge lies 0.072 Å⁻¹ from the zone-boundary point k = (0, 0.5, 0), where time reversal makes them meet, and 1.2 meV lower than the band there. That is more than the splitting, so the edge has been moved by something else, and no linear coefficient describes it."]}, "run_times": {"this_property": ["r²SCAN+SOC single point with band energies (6 atoms, 144 k-points, with a search for the band edges over many further k-points): 5 s on 16 vCPUs (AMD EPYC)."]}}